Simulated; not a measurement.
{"material": "amorphous Sr₀.₉Mg₀.₁O₁ on GaN", "family": "amorphous insulators on GaN and silicon carbide", "design": {"channel": "GaN", "host": "Sr", "guest": "Mg", "share": 0.1, "nitrogen": 0}, "what": "one periodic stack of amorphous Sr₀.₉Mg₀.₁O₁ and GaN(0001), with two interfaces", "formula": "Ga120Mg5Sr49H18N120O63", "method": "Quenched from the melt with the learned potential PET-MAD, and partly relaxed in r²SCAN with the channel's inner planes held. The barriers use this stack's line-up, HSE06 edges for the channel, and dielectric-dependent PBE0 edges for the vibrating glass. The channel is two mirrored halves, whose backs are capped with hydrogen and face each other across a gap.", "check_against_measurements": {"summary": "Barriers for holes were compared with 18 photoemission values from three groups, mostly of simple oxides on GaN. A change of insulator within one group's values was 0.63 eV off, against 1.03 eV for predicting no change, but among the metal oxides alone it was hardly better than predicting no change. Barriers for electrons failed the same check (1.6 eV off, no better than no change), and oxynitrides, the interface's own dipole and the other properties are unchecked.", "properties": {"barrier for holes": {"bar": "missed, with an error in a change of 0.63 eV, where 0.5 was allowed and predicting no change gives 1.03", "least_change_taken_as_resolved": "0.65 eV"}}, "failed": {"barrier for electrons": "an error in a change of 1.63 eV, against a bar of 0.50 and 1.60 for predicting no change"}}, "known_limit": "Against 12 measured cases on GaN and SiC, ten of this method's conduction edges were within about 0.8 eV, as often high as low. MgO's was about 3 eV too low, and that of an oxide of Al and Ti 1.5 eV too high. So a change in the barrier for electrons between insulators was no better than predicting none.", "caveats": ["By our own rule, a cell is partly crystallised if its cations' strongest Bragg peak is over half a perfect crystal's. Glassy ones have 0.15 to 0.4 of it, and some lie between.", "The hybrid's gaps of these glasses can miss those of real films by about 2 eV either way. Silica's is 9.9 eV against a measured 8.9 (Afanas'ev and Stesmans, 2000), and MgO's barriers on GaN are 2.3 eV for holes and 0.1 for electrons, against a measured 1.2 and 2.8 (Supardan and colleagues, 2019)."], "quench_ps": 13.8, "partly_crystallised": false, "strongest_bragg_peak_of_the_cations": 0.185, "barriers_ev": {"electrons": 0.938, "holes": 0.221}, "r2scan_gap_at_one_k_point_ev": 1.653, "largest_force_left_ev_angstrom": 0.147, "structure_from_learned_potential": {"lattice_angstrom": [[9.567, 5.524, 0.0], [-9.567, 5.524, 0.0], [0.0, 0.0, 54.128]], "sites_fractional": [["Ga", 0.9976, 0.4974, 0.5029], ["Ga", 0.1748, 0.8265, 0.5189], ["Ga", 0.9947, 0.9947, 0.5237], ["Ga", 0.1728, 0.3559, 0.5164], ["Ga", 0.316, 0.65, 0.5199], ["Ga", 0.3302, 0.17, 0.5216], ["Ga", 0.5089, 0.5037, 0.5094], ["Ga", 0.6502, 0.8133, 0.5225], ["Ga", 0.5039, 0.9961, 0.5212], ["Ga", 0.6669, 0.3276, 0.5224], ["Ga", 0.8446, 0.6679, 0.5215], ["Ga", 0.843, 0.1726, 0.5204], ["N", 0.1671, 0.6628, 0.503], ["N", 0.3373, 0.0048, 0.5085], ["N", 0.1616, 0.1729, 0.5096], ["N", 0.3443, 0.5049, 0.5034], ["N", 0.4888, 0.8213, 0.5085], ["N", 0.5021, 0.3306, 0.5074], ["N", 0.68, 0.6686, 0.5061], ["N", 0.825, 0.9914, 0.5101], ["N", 0.6715, 0.1668, 0.5079], ["N", 0.8288, 0.4959, 0.5064], ["N", 0.0081, 0.8367, 0.5082], ["N", 0.0005, 0.3308, 0.5033], ["Ga", 0.1726, 0.6723, 0.4679], ["Ga", 0.3351, 0.0013, 0.4719], ["Ga", 0.1654, 0.1657, 0.4721], ["Ga", 0.3329, 0.5011, 0.4683], ["Ga", 0.4992, 0.8321, 0.472], ["Ga", 0.4995, 0.329, 0.4703], ["Ga", 0.6715, 0.6714, 0.4699], ["Ga", 0.8322, 0.998, 0.4727], ["Ga", 0.6675, 0.1664, 0.4718], ["Ga", 0.8247, 0.4997, 0.4697], ["Ga", 0.0016, 0.8348, 0.4719], ["Ga", 0.9993, 0.3268, 0.4678], ["N", 0.0, 0.5, 0.4586], ["N", 0.1667, 0.8333, 0.4586], ["N", 0.0, 0.0, 0.4586], ["N", 0.1667, 0.3333, 0.4586], ["N", 0.3333, 0.6667, 0.4586], ["N", 0.3333, 0.1667, 0.4586], ["N", 0.5, 0.5, 0.4586], ["N", 0.6667, 0.8333, 0.4586], ["N", 0.5, 0.0, 0.4586], ["N", 0.6667, 0.3333, 0.4586], ["N", 0.8333, 0.6667, 0.4586], ["N", 0.8333, 0.1667, 0.4586], ["Ga", 0.0, 0.5, 0.4224], ["Ga", 0.1667, 0.8333, 0.4224], ["Ga", 0.0, 0.0, 0.4224], ["Ga", 0.1667, 0.3333, 0.4224], ["Ga", 0.3333, 0.6667, 0.4224], ["Ga", 0.3333, 0.1667, 0.4224], ["Ga", 0.5, 0.5, 0.4224], ["Ga", 0.6667, 0.8333, 0.4224], ["Ga", 0.5, 0.0, 0.4224], ["Ga", 0.6667, 0.3333, 0.4224], ["Ga", 0.8333, 0.6667, 0.4224], ["Ga", 0.8333, 0.1667, 0.4224], ["N", 0.1667, 0.6667, 0.4106], ["N", 0.3333, 1.0, 0.4106], ["N", 0.1667, 0.1667, 0.4106], ["N", 0.3333, 0.5, 0.4106], ["N", 0.5, 0.8333, 0.4106], ["N", 0.5, 0.3333, 0.4106], ["N", 0.6667, 0.6667, 0.4106], ["N", 0.8333, 1.0, 0.4106], ["N", 0.6667, 0.1667, 0.4106], ["N", 0.8333, 0.5, 0.4106], ["N", 0.0, 0.8333, 0.4106], ["N", 1.0, 0.3333, 0.4106], ["Ga", 0.1667, 0.6667, 0.3744], ["Ga", 0.3333, 1.0, 0.3744], ["Ga", 0.1667, 0.1667, 0.3744], ["Ga", 0.3333, 0.5, 0.3744], ["Ga", 0.5, 0.8333, 0.3744], ["Ga", 0.5, 0.3333, 0.3744], ["Ga", 0.6667, 0.6667, 0.3744], ["Ga", 0.8333, 1.0, 0.3744], ["Ga", 0.6667, 0.1667, 0.3744], ["Ga", 0.8333, 0.5, 0.3744], ["Ga", 0.0, 0.8333, 0.3744], ["Ga", 1.0, 0.3333, 0.3744], ["N", 0.0, 0.5, 0.3626], ["N", 0.1667, 0.8333, 0.3626], ["N", 0.0, 0.0, 0.3626], ["N", 0.1667, 0.3333, 0.3626], ["N", 0.3333, 0.6667, 0.3626], ["N", 0.3333, 0.1667, 0.3626], ["N", 0.5, 0.5, 0.3626], ["N", 0.6667, 0.8333, 0.3626], ["N", 0.5, 0.0, 0.3626], ["N", 0.6667, 0.3333, 0.3626], ["N", 0.8333, 0.6667, 0.3626], ["N", 0.8333, 0.1667, 0.3626], ["Ga", 0.0, 0.5, 0.3264], ["Ga", 0.1667, 0.8333, 0.3264], ["Ga", 0.0, 0.0, 0.3264], ["Ga", 0.1667, 0.3333, 0.3264], ["Ga", 0.3333, 0.6667, 0.3264], ["Ga", 0.3333, 0.1667, 0.3264], ["Ga", 0.5, 0.5, 0.3264], ["Ga", 0.6667, 0.8333, 0.3264], ["Ga", 0.5, 0.0, 0.3264], ["Ga", 0.6667, 0.3333, 0.3264], ["Ga", 0.8333, 0.6667, 0.3264], ["Ga", 0.8333, 0.1667, 0.3264], ["N", 0.1667, 0.6667, 0.3146], ["N", 0.3333, 1.0, 0.3146], ["N", 0.1667, 0.1667, 0.3146], ["N", 0.3333, 0.5, 0.3146], ["N", 0.5, 0.8333, 0.3146], ["N", 0.5, 0.3333, 0.3146], ["N", 0.6667, 0.6667, 0.3146], ["N", 0.8333, 1.0, 0.3146], ["N", 0.6667, 0.1667, 0.3146], ["N", 0.8333, 0.5, 0.3146], ["N", 0.0, 0.8333, 0.3146], ["N", 1.0, 0.3333, 0.3146], ["H", 0.3333, 1.0, 0.2958], ["H", 0.1667, 0.1667, 0.2958], ["H", 0.3333, 0.5, 0.2958], ["H", 0.5, 0.8333, 0.2958], ["H", 0.6667, 0.6667, 0.2958], ["H", 0.6667, 0.1667, 0.2958], ["H", 0.8333, 0.5, 0.2958], ["H", 0.0, 0.8333, 0.2958], ["H", 1.0, 0.3333, 0.2958], ["Ga", 0.0061, 0.5056, 0.9989], ["Ga", 0.1762, 0.8367, 0.9958], ["Ga", 0.0086, 0.0036, 0.9995], ["Ga", 0.1705, 0.3358, 0.007], ["Ga", 0.3345, 0.6653, 0.9992], ["Ga", 0.336, 0.1858, 0.002], ["Ga", 0.4886, 0.475, 0.0017], ["Ga", 0.6679, 0.8227, 0.9972], ["Ga", 0.5096, 0.004, 0.999], ["Ga", 0.6732, 0.3298, 0.9974], ["Ga", 0.8314, 0.6607, 0.0069], ["Ga", 0.8347, 0.1612, 0.9978], ["N", 0.1712, 0.6713, 0.0114], ["N", 0.3361, 0.0088, 0.0095], ["N", 0.167, 0.1687, 0.0145], ["N", 0.3373, 0.5024, 0.0131], ["N", 0.5046, 0.8319, 0.0108], ["N", 0.5137, 0.3285, 0.0142], ["N", 0.6584, 0.6528, 0.0116], ["N", 0.8352, 0.9939, 0.0104], ["N", 0.6748, 0.1672, 0.0116], ["N", 0.8355, 0.4958, 0.0121], ["N", 0.0028, 0.8297, 0.0102], ["N", 0.0009, 0.3333, 0.0113], ["Ga", 0.1673, 0.6678, 0.0473], ["Ga", 0.3341, 0.0007, 0.0467], ["Ga", 0.1667, 0.1655, 0.0499], ["Ga", 0.3352, 0.5027, 0.0492], ["Ga", 0.501, 0.8336, 0.047], ["Ga", 0.5027, 0.3327, 0.0491], ["Ga", 0.6641, 0.6659, 0.0484], ["Ga", 0.8329, 0.9994, 0.0469], ["Ga", 0.6674, 0.1668, 0.0473], ["Ga", 0.8327, 0.4965, 0.0484], ["Ga", 0.0032, 0.8348, 0.0479], ["Ga", 0.9976, 0.3328, 0.0482], ["N", 0.0, 0.5, 0.0598], ["N", 0.1667, 0.8333, 0.0598], ["N", 0.0, 0.0, 0.0598], ["N", 0.1667, 0.3333, 0.0598], ["N", 0.3333, 0.6667, 0.0598], ["N", 0.3333, 0.1667, 0.0598], ["N", 0.5, 0.5, 0.0598], ["N", 0.6667, 0.8333, 0.0598], ["N", 0.5, 0.0, 0.0598], ["N", 0.6667, 0.3333, 0.0598], ["N", 0.8333, 0.6667, 0.0598], ["N", 0.8333, 0.1667, 0.0598], ["Ga", 0.0, 0.5, 0.096], ["Ga", 0.1667, 0.8333, 0.096], ["Ga", 0.0, 0.0, 0.096], ["Ga", 0.1667, 0.3333, 0.096], ["Ga", 0.3333, 0.6667, 0.096], ["Ga", 0.3333, 0.1667, 0.096], ["Ga", 0.5, 0.5, 0.096], ["Ga", 0.6667, 0.8333, 0.096], ["Ga", 0.5, 0.0, 0.096], ["Ga", 0.6667, 0.3333, 0.096], ["Ga", 0.8333, 0.6667, 0.096], ["Ga", 0.8333, 0.1667, 0.096], ["N", 0.1667, 0.6667, 0.1078], ["N", 0.3333, 1.0, 0.1078], ["N", 0.1667, 0.1667, 0.1078], ["N", 0.3333, 0.5, 0.1078], ["N", 0.5, 0.8333, 0.1078], ["N", 0.5, 0.3333, 0.1078], ["N", 0.6667, 0.6667, 0.1078], ["N", 0.8333, 1.0, 0.1078], ["N", 0.6667, 0.1667, 0.1078], ["N", 0.8333, 0.5, 0.1078], ["N", 0.0, 0.8333, 0.1078], ["N", 1.0, 0.3333, 0.1078], ["Ga", 0.1667, 0.6667, 0.1439], ["Ga", 0.3333, 1.0, 0.1439], ["Ga", 0.1667, 0.1667, 0.1439], ["Ga", 0.3333, 0.5, 0.1439], ["Ga", 0.5, 0.8333, 0.1439], ["Ga", 0.5, 0.3333, 0.1439], ["Ga", 0.6667, 0.6667, 0.1439], ["Ga", 0.8333, 1.0, 0.1439], ["Ga", 0.6667, 0.1667, 0.1439], ["Ga", 0.8333, 0.5, 0.1439], ["Ga", 0.0, 0.8333, 0.1439], ["Ga", 1.0, 0.3333, 0.1439], ["N", 0.0, 0.5, 0.1558], ["N", 0.1667, 0.8333, 0.1558], ["N", 0.0, 0.0, 0.1558], ["N", 0.1667, 0.3333, 0.1558], ["N", 0.3333, 0.6667, 0.1558], ["N", 0.3333, 0.1667, 0.1558], ["N", 0.5, 0.5, 0.1558], ["N", 0.6667, 0.8333, 0.1558], ["N", 0.5, 0.0, 0.1558], ["N", 0.6667, 0.3333, 0.1558], ["N", 0.8333, 0.6667, 0.1558], ["N", 0.8333, 0.1667, 0.1558], ["Ga", 0.0, 0.5, 0.1919], ["Ga", 0.1667, 0.8333, 0.1919], ["Ga", 0.0, 0.0, 0.1919], ["Ga", 0.1667, 0.3333, 0.1919], ["Ga", 0.3333, 0.6667, 0.1919], ["Ga", 0.3333, 0.1667, 0.1919], ["Ga", 0.5, 0.5, 0.1919], ["Ga", 0.6667, 0.8333, 0.1919], ["Ga", 0.5, 0.0, 0.1919], ["Ga", 0.6667, 0.3333, 0.1919], ["Ga", 0.8333, 0.6667, 0.1919], ["Ga", 0.8333, 0.1667, 0.1919], ["N", 0.1667, 0.6667, 0.2038], ["N", 0.3333, 1.0, 0.2038], ["N", 0.1667, 0.1667, 0.2038], ["N", 0.3333, 0.5, 0.2038], ["N", 0.5, 0.8333, 0.2038], ["N", 0.5, 0.3333, 0.2038], ["N", 0.6667, 0.6667, 0.2038], ["N", 0.8333, 1.0, 0.2038], ["N", 0.6667, 0.1667, 0.2038], ["N", 0.8333, 0.5, 0.2038], ["N", 0.0, 0.8333, 0.2038], ["N", 1.0, 0.3333, 0.2038], ["H", 0.3333, 1.0, 0.2226], ["H", 0.1667, 0.1667, 0.2226], ["H", 0.3333, 0.5, 0.2226], ["H", 0.5, 0.8333, 0.2226], ["H", 0.6667, 0.6667, 0.2226], ["H", 0.6667, 0.1667, 0.2226], ["H", 0.8333, 0.5, 0.2226], ["H", 0.0, 0.8333, 0.2226], ["H", 1.0, 0.3333, 0.2226], ["Sr", 0.3054, 0.4546, 0.8459], ["O", 0.919, 0.2361, 0.5516], ["O", 0.6119, 0.8795, 0.8736], ["Sr", 0.0705, 0.1092, 0.8256], ["O", 0.8595, 0.4789, 0.6447], ["Sr", 0.9473, 0.2657, 0.7348], ["Sr", 0.2159, 0.4783, 0.7802], ["O", 0.1591, 0.2706, 0.7318], ["Mg", 0.8499, 0.3371, 0.9502], ["O", 0.3945, 0.6213, 0.8127], ["Sr", 0.509, 0.857, 0.8308], ["O", 0.3773, 0.3386, 0.9757], ["Sr", 0.1321, 0.6213, 0.9321], ["O", 0.0804, 0.0354, 0.9687], ["Sr", 0.4682, 0.7169, 0.674], ["Sr", 0.4588, 0.1098, 0.5805], ["Sr", 0.8142, 0.505, 0.7696], ["O", 0.3897, 0.1419, 0.9075], ["Sr", 0.8155, 0.7562, 0.8877], ["Sr", 0.2686, 0.8527, 0.78], ["Sr", 0.7395, 0.0555, 0.5769], ["O", 0.936, 0.2396, 0.6858], ["O", 0.0009, 0.9359, 0.8601], ["O", 0.8739, 0.6569, 0.5543], ["O", 0.0531, 0.5612, 0.5946], ["O", 0.6712, 0.3246, 0.9635], ["O", 0.2614, 0.3326, 0.9162], ["Sr", 0.1141, 0.7096, 0.6304], ["Sr", 0.0948, 0.8402, 0.578], ["O", 0.6207, 0.3331, 0.7966], ["O", 0.7902, 0.0254, 0.7496], ["Sr", 0.1476, 0.0919, 0.8922], ["O", 0.2114, 0.4917, 0.5433], ["Sr", 0.1241, 0.4639, 0.6641], ["Sr", 0.7553, 0.2218, 0.6554], ["Sr", 0.767, 0.6744, 0.6995], ["O", 0.5737, 0.6209, 0.9053], ["O", 0.5872, 0.7251, 0.7146], ["O", 0.9895, 0.5036, 0.9661], ["Sr", 0.4275, 0.1549, 0.9494], ["O", 0.3234, 0.4246, 0.593], ["Sr", 0.7897, 0.41, 0.5999], ["O", 0.941, 0.3702, 0.7727], ["O", 0.2918, 0.3984, 0.6736], ["O", 0.2018, 0.7635, 0.5486], ["Sr", 0.1149, 0.8075, 0.8489], ["Sr", 0.5692, 0.747, 0.7595], ["O", 0.0982, 0.2574, 0.866], ["Sr", 0.7466, 0.1275, 0.7878], ["Sr", 0.9085, 0.4715, 0.8858], ["Sr", 0.7438, 0.9771, 0.7048], ["Sr", 0.8326, 0.0908, 0.8655], ["O", 0.9332, 0.7737, 0.6204], ["Sr", 0.5147, 0.9155, 0.6251], ["Mg", 0.1512, 0.3869, 0.8956], ["O", 0.4726, 0.3673, 0.8477], ["O", 0.6634, 0.1657, 0.6104], ["Sr", 0.1409, 0.2407, 0.5701], ["Sr", 0.6973, 0.9551, 0.9368], ["O", 0.3385, 0.6556, 0.6337], ["Sr", 0.3005, 0.2227, 0.7581], ["Sr", 0.7773, 0.7634, 0.5844], ["Sr", 0.4364, 0.4882, 0.6328], ["Sr", 0.4741, 0.3773, 0.8924], ["Sr", 0.334, 0.5177, 0.7197], ["Sr", 0.4949, 0.028, 0.8858], ["O", 0.8603, 0.6101, 0.8521], ["O", 0.5995, 0.7254, 0.5528], ["Sr", 0.4548, 0.5562, 0.944], ["O", 0.9289, 0.9829, 0.9179], ["O", 0.2, 0.8362, 0.9618], ["O", 0.6695, 0.3413, 0.5561], ["O", 0.9136, 0.6616, 0.734], ["Sr", 0.5128, 0.4823, 0.7992], ["O", 0.8153, 0.0171, 0.8213], ["Mg", 0.7749, 0.5987, 0.6358], ["O", 0.7146, 0.9021, 0.6092], ["O", 0.6797, 0.7826, 0.9648], ["Sr", 0.1173, 0.1704, 0.6916], ["O", 0.9616, 0.6761, 0.9111], ["O", 0.3273, 0.6477, 0.9657], ["O", 0.0946, 0.8948, 0.8086], ["O", 0.335, 0.2052, 0.555], ["O", 0.6449, 0.5152, 0.6068], ["O", 0.4255, 0.4855, 0.7589], ["O", 0.9944, 0.986, 0.5579], ["O", 0.6269, 0.9671, 0.6656], ["Sr", 0.3002, 0.6369, 0.5864], ["Sr", 0.6934, 0.3819, 0.8391], ["Sr", 0.9528, 0.8763, 0.7541], ["Sr", 0.1598, 0.7435, 0.7233], ["O", 0.668, 0.6552, 0.6578], ["O", 0.8496, 0.1704, 0.964], ["O", 0.5391, 0.0011, 0.5538], ["O", 0.2739, 0.5731, 0.8824], ["O", 0.2343, 0.6401, 0.6928], ["Sr", 0.9605, 0.8225, 0.9457], ["Mg", 0.3792, 0.834, 0.953], ["Mg", 0.4688, 0.7182, 0.8933], ["O", 0.2596, 0.2724, 0.8004], ["Sr", 0.8448, 0.7926, 0.8214], ["O", 0.2816, 0.6781, 0.7537], ["O", 0.2978, 0.8973, 0.6048], ["O", 0.7476, 0.692, 0.7825], ["O", 0.7255, 0.2438, 0.8709], ["Sr", 0.8286, 0.894, 0.6458], ["O", 0.5219, 0.006, 0.9654], ["O", 0.3636, 0.9547, 0.8486], ["Sr", 0.9908, 0.5047, 0.5547], ["O", 0.4961, 0.9906, 0.7962], ["Sr", 0.5185, 0.4558, 0.5684], ["Sr", 0.0645, 0.2064, 0.9442], ["Sr", 0.403, 0.1293, 0.8176], ["O", 0.9161, 0.9225, 0.6918], ["O", 0.2024, 0.9628, 0.7488], ["O", 0.9903, 0.3727, 0.9184], ["O", 0.4426, 0.8245, 0.9205]]}, "structure_after_r2scan": {"lattice_angstrom": [[9.567, 5.524, 0.0], [-9.567, 5.524, 0.0], [0.0, 0.0, 54.128]], "sites_fractional": [["Ga", 0.0, 0.4982, 0.5041], ["Ga", 0.1716, 0.8274, 0.5196], ["Ga", 0.9905, 0.993, 0.5226], ["Ga", 0.1709, 0.3551, 0.5162], ["Ga", 0.3162, 0.645, 0.5194], ["Ga", 0.3268, 0.1723, 0.5212], ["Ga", 0.513, 0.5216, 0.516], ["Ga", 0.6477, 0.8093, 0.5191], ["Ga", 0.501, 0.995, 0.5211], ["Ga", 0.6612, 0.3274, 0.5226], ["Ga", 0.8404, 0.6686, 0.5206], ["Ga", 0.8386, 0.1716, 0.52], ["N", 0.1688, 0.6655, 0.5036], ["N", 0.3354, 0.0054, 0.5088], ["N", 0.1574, 0.1714, 0.5091], ["N", 0.3429, 0.5024, 0.5035], ["N", 0.4871, 0.821, 0.508], ["N", 0.5005, 0.3398, 0.509], ["N", 0.6841, 0.6719, 0.5041], ["N", 0.8213, 0.9912, 0.5095], ["N", 0.6672, 0.166, 0.508], ["N", 0.8296, 0.4956, 0.5068], ["N", 0.0065, 0.8365, 0.5079], ["N", 0.9981, 0.3293, 0.5032], ["Ga", 0.1725, 0.6724, 0.4684], ["Ga", 0.3345, 0.0017, 0.472], ["Ga", 0.165, 0.1659, 0.4719], ["Ga", 0.3348, 0.5009, 0.4689], ["Ga", 0.4984, 0.8322, 0.4715], ["Ga", 0.4995, 0.3336, 0.4718], ["Ga", 0.6693, 0.6683, 0.4693], ["Ga", 0.8315, 0.9978, 0.4722], ["Ga", 0.6666, 0.1667, 0.4718], ["Ga", 0.8252, 0.4996, 0.4701], ["Ga", 0.0009, 0.8343, 0.4718], ["Ga", 0.9993, 0.3275, 0.468], ["N", 0.0, 0.5, 0.4586], ["N", 0.1667, 0.8333, 0.4586], ["N", 0.0, 0.0, 0.4586], ["N", 0.1667, 0.3333, 0.4586], ["N", 0.3333, 0.6667, 0.4586], ["N", 0.3333, 0.1667, 0.4586], ["N", 0.5, 0.5, 0.4586], ["N", 0.6667, 0.8333, 0.4586], ["N", 0.5, 0.0, 0.4586], ["N", 0.6667, 0.3333, 0.4586], ["N", 0.8333, 0.6667, 0.4586], ["N", 0.8333, 0.1667, 0.4586], ["Ga", 0.0, 0.5, 0.4224], ["Ga", 0.1667, 0.8333, 0.4224], ["Ga", 0.0, 0.0, 0.4224], ["Ga", 0.1667, 0.3333, 0.4224], ["Ga", 0.3333, 0.6667, 0.4224], ["Ga", 0.3333, 0.1667, 0.4224], ["Ga", 0.5, 0.5, 0.4224], ["Ga", 0.6667, 0.8333, 0.4224], ["Ga", 0.5, 0.0, 0.4224], ["Ga", 0.6667, 0.3333, 0.4224], ["Ga", 0.8333, 0.6667, 0.4224], ["Ga", 0.8333, 0.1667, 0.4224], ["N", 0.1667, 0.6667, 0.4106], ["N", 0.3333, 1.0, 0.4106], ["N", 0.1667, 0.1667, 0.4106], ["N", 0.3333, 0.5, 0.4106], ["N", 0.5, 0.8333, 0.4106], ["N", 0.5, 0.3333, 0.4106], ["N", 0.6667, 0.6667, 0.4106], ["N", 0.8333, 1.0, 0.4106], ["N", 0.6667, 0.1667, 0.4106], ["N", 0.8333, 0.5, 0.4106], ["N", 0.0, 0.8333, 0.4106], ["N", 1.0, 0.3333, 0.4106], ["Ga", 0.1667, 0.6667, 0.3744], ["Ga", 0.3333, 1.0, 0.3744], ["Ga", 0.1667, 0.1667, 0.3744], ["Ga", 0.3333, 0.5, 0.3744], ["Ga", 0.5, 0.8333, 0.3744], ["Ga", 0.5, 0.3333, 0.3744], ["Ga", 0.6667, 0.6667, 0.3744], ["Ga", 0.8333, 1.0, 0.3744], ["Ga", 0.6667, 0.1667, 0.3744], ["Ga", 0.8333, 0.5, 0.3744], ["Ga", 0.0, 0.8333, 0.3744], ["Ga", 1.0, 0.3333, 0.3744], ["N", 0.0, 0.5, 0.3626], ["N", 0.1667, 0.8333, 0.3626], ["N", 0.0, 0.0, 0.3626], ["N", 0.1667, 0.3333, 0.3626], ["N", 0.3333, 0.6667, 0.3626], ["N", 0.3333, 0.1667, 0.3626], ["N", 0.5, 0.5, 0.3626], ["N", 0.6667, 0.8333, 0.3626], ["N", 0.5, 0.0, 0.3626], ["N", 0.6667, 0.3333, 0.3626], ["N", 0.8333, 0.6667, 0.3626], ["N", 0.8333, 0.1667, 0.3626], ["Ga", 0.0, 0.5, 0.3264], ["Ga", 0.1667, 0.8333, 0.3264], ["Ga", 0.0, 0.0, 0.3264], ["Ga", 0.1667, 0.3333, 0.3264], ["Ga", 0.3333, 0.6667, 0.3264], ["Ga", 0.3333, 0.1667, 0.3264], ["Ga", 0.5, 0.5, 0.3264], ["Ga", 0.6667, 0.8333, 0.3264], ["Ga", 0.5, 0.0, 0.3264], ["Ga", 0.6667, 0.3333, 0.3264], ["Ga", 0.8333, 0.6667, 0.3264], ["Ga", 0.8333, 0.1667, 0.3264], ["N", 0.1667, 0.6667, 0.3146], ["N", 0.3333, 1.0, 0.3146], ["N", 0.1667, 0.1667, 0.3146], ["N", 0.3333, 0.5, 0.3146], ["N", 0.5, 0.8333, 0.3146], ["N", 0.5, 0.3333, 0.3146], ["N", 0.6667, 0.6667, 0.3146], ["N", 0.8333, 1.0, 0.3146], ["N", 0.6667, 0.1667, 0.3146], ["N", 0.8333, 0.5, 0.3146], ["N", 0.0, 0.8333, 0.3146], ["N", 1.0, 0.3333, 0.3146], ["H", 0.3333, 1.0, 0.2958], ["H", 0.1667, 0.1667, 0.2958], ["H", 0.3333, 0.5, 0.2958], ["H", 0.5, 0.8333, 0.2958], ["H", 0.6667, 0.6667, 0.2958], ["H", 0.6667, 0.1667, 0.2958], ["H", 0.8333, 0.5, 0.2958], ["H", 0.0, 0.8333, 0.2958], ["H", 1.0, 0.3333, 0.2958], ["Ga", 0.0057, 0.5051, 0.9982], ["Ga", 0.1698, 0.8358, 0.9962], ["Ga", 0.0069, 0.008, 0.9993], ["Ga", 0.1873, 0.3394, 0.0018], ["Ga", 0.3332, 0.6699, 0.9999], ["Ga", 0.3321, 0.1772, 0.0052], ["Ga", 0.4845, 0.483, 0.0017], ["Ga", 0.6679, 0.828, 0.9971], ["Ga", 0.509, 0.007, 0.9989], ["Ga", 0.6683, 0.3319, 0.9971], ["Ga", 0.8309, 0.6608, 0.0065], ["Ga", 0.8356, 0.1674, 0.9976], ["N", 0.1676, 0.6726, 0.0116], ["N", 0.3344, 0.0053, 0.0104], ["N", 0.1654, 0.1683, 0.0148], ["N", 0.3375, 0.5102, 0.0141], ["N", 0.5052, 0.8365, 0.0109], ["N", 0.5077, 0.3327, 0.0133], ["N", 0.6593, 0.6565, 0.0111], ["N", 0.834, 0.9984, 0.0104], ["N", 0.6734, 0.1713, 0.0115], ["N", 0.8335, 0.4954, 0.012], ["N", 0.0001, 0.8328, 0.0103], ["N", 0.0104, 0.3356, 0.0096], ["Ga", 0.1666, 0.6674, 0.0472], ["Ga", 0.3337, 0.9992, 0.0473], ["Ga", 0.1654, 0.1668, 0.0498], ["Ga", 0.3333, 0.5019, 0.0492], ["Ga", 0.501, 0.8338, 0.047], ["Ga", 0.503, 0.3341, 0.0489], ["Ga", 0.6639, 0.6663, 0.0481], ["Ga", 0.8328, 0.0002, 0.0467], ["Ga", 0.6677, 0.1672, 0.0472], ["Ga", 0.833, 0.4966, 0.0482], ["Ga", 0.0028, 0.8353, 0.0477], ["Ga", 0.0009, 0.3332, 0.0467], ["N", 0.0, 0.5, 0.0598], ["N", 0.1667, 0.8333, 0.0598], ["N", 0.0, 0.0, 0.0598], ["N", 0.1667, 0.3333, 0.0598], ["N", 0.3333, 0.6667, 0.0598], ["N", 0.3333, 0.1667, 0.0598], ["N", 0.5, 0.5, 0.0598], ["N", 0.6667, 0.8333, 0.0598], ["N", 0.5, 0.0, 0.0598], ["N", 0.6667, 0.3333, 0.0598], ["N", 0.8333, 0.6667, 0.0598], ["N", 0.8333, 0.1667, 0.0598], ["Ga", 0.0, 0.5, 0.096], ["Ga", 0.1667, 0.8333, 0.096], ["Ga", 0.0, 0.0, 0.096], ["Ga", 0.1667, 0.3333, 0.096], ["Ga", 0.3333, 0.6667, 0.096], ["Ga", 0.3333, 0.1667, 0.096], ["Ga", 0.5, 0.5, 0.096], ["Ga", 0.6667, 0.8333, 0.096], ["Ga", 0.5, 0.0, 0.096], ["Ga", 0.6667, 0.3333, 0.096], ["Ga", 0.8333, 0.6667, 0.096], ["Ga", 0.8333, 0.1667, 0.096], ["N", 0.1667, 0.6667, 0.1078], ["N", 0.3333, 1.0, 0.1078], ["N", 0.1667, 0.1667, 0.1078], ["N", 0.3333, 0.5, 0.1078], ["N", 0.5, 0.8333, 0.1078], ["N", 0.5, 0.3333, 0.1078], ["N", 0.6667, 0.6667, 0.1078], ["N", 0.8333, 1.0, 0.1078], ["N", 0.6667, 0.1667, 0.1078], ["N", 0.8333, 0.5, 0.1078], ["N", 0.0, 0.8333, 0.1078], ["N", 1.0, 0.3333, 0.1078], ["Ga", 0.1667, 0.6667, 0.1439], ["Ga", 0.3333, 1.0, 0.1439], ["Ga", 0.1667, 0.1667, 0.1439], ["Ga", 0.3333, 0.5, 0.1439], ["Ga", 0.5, 0.8333, 0.1439], ["Ga", 0.5, 0.3333, 0.1439], ["Ga", 0.6667, 0.6667, 0.1439], ["Ga", 0.8333, 1.0, 0.1439], ["Ga", 0.6667, 0.1667, 0.1439], ["Ga", 0.8333, 0.5, 0.1439], ["Ga", 0.0, 0.8333, 0.1439], ["Ga", 1.0, 0.3333, 0.1439], ["N", 0.0, 0.5, 0.1558], ["N", 0.1667, 0.8333, 0.1558], ["N", 0.0, 0.0, 0.1558], ["N", 0.1667, 0.3333, 0.1558], ["N", 0.3333, 0.6667, 0.1558], ["N", 0.3333, 0.1667, 0.1558], ["N", 0.5, 0.5, 0.1558], ["N", 0.6667, 0.8333, 0.1558], ["N", 0.5, 0.0, 0.1558], ["N", 0.6667, 0.3333, 0.1558], ["N", 0.8333, 0.6667, 0.1558], ["N", 0.8333, 0.1667, 0.1558], ["Ga", 0.0, 0.5, 0.1919], ["Ga", 0.1667, 0.8333, 0.1919], ["Ga", 0.0, 0.0, 0.1919], ["Ga", 0.1667, 0.3333, 0.1919], ["Ga", 0.3333, 0.6667, 0.1919], ["Ga", 0.3333, 0.1667, 0.1919], ["Ga", 0.5, 0.5, 0.1919], ["Ga", 0.6667, 0.8333, 0.1919], ["Ga", 0.5, 0.0, 0.1919], ["Ga", 0.6667, 0.3333, 0.1919], ["Ga", 0.8333, 0.6667, 0.1919], ["Ga", 0.8333, 0.1667, 0.1919], ["N", 0.1667, 0.6667, 0.2038], ["N", 0.3333, 1.0, 0.2038], ["N", 0.1667, 0.1667, 0.2038], ["N", 0.3333, 0.5, 0.2038], ["N", 0.5, 0.8333, 0.2038], ["N", 0.5, 0.3333, 0.2038], ["N", 0.6667, 0.6667, 0.2038], ["N", 0.8333, 1.0, 0.2038], ["N", 0.6667, 0.1667, 0.2038], ["N", 0.8333, 0.5, 0.2038], ["N", 0.0, 0.8333, 0.2038], ["N", 1.0, 0.3333, 0.2038], ["H", 0.3333, 1.0, 0.2226], ["H", 0.1667, 0.1667, 0.2226], ["H", 0.3333, 0.5, 0.2226], ["H", 0.5, 0.8333, 0.2226], ["H", 0.6667, 0.6667, 0.2226], ["H", 0.6667, 0.1667, 0.2226], ["H", 0.8333, 0.5, 0.2226], ["H", 0.0, 0.8333, 0.2226], ["H", 1.0, 0.3333, 0.2226], ["Sr", 0.2638, 0.4648, 0.8454], ["O", 0.9061, 0.2337, 0.5514], ["O", 0.5623, 0.8876, 0.8705], ["Sr", 0.0259, 0.1174, 0.8235], ["O", 0.8228, 0.4783, 0.6453], ["Sr", 0.8869, 0.2745, 0.7345], ["Sr", 0.1626, 0.4948, 0.7786], ["O", 0.1002, 0.2855, 0.7314], ["Mg", 0.8332, 0.345, 0.9499], ["O", 0.3375, 0.6276, 0.8117], ["Sr", 0.4495, 0.8646, 0.8292], ["O", 0.3401, 0.3509, 0.9772], ["Sr", 0.1063, 0.6377, 0.9302], ["O", 0.0675, 0.0445, 0.9677], ["Sr", 0.4094, 0.7197, 0.6737], ["Sr", 0.421, 0.0877, 0.579], ["Sr", 0.7748, 0.5234, 0.7707], ["O", 0.3496, 0.1467, 0.9081], ["Sr", 0.785, 0.7632, 0.8876], ["Sr", 0.2238, 0.8731, 0.7774], ["Sr", 0.7215, 0.0829, 0.5788], ["O", 0.8739, 0.2432, 0.6868], ["O", 0.9552, 0.9452, 0.8582], ["O", 0.8473, 0.6523, 0.5539], ["O", 0.0164, 0.5597, 0.5955], ["O", 0.6522, 0.3288, 0.9635], ["O", 0.231, 0.348, 0.9152], ["Sr", 0.0789, 0.7147, 0.631], ["Sr", 0.0566, 0.8324, 0.5783], ["O", 0.5819, 0.3539, 0.7968], ["O", 0.7336, 0.0322, 0.7491], ["Sr", 0.1097, 0.1, 0.8894], ["O", 0.1987, 0.4889, 0.543], ["Sr", 0.0576, 0.4622, 0.6644], ["Sr", 0.6952, 0.2214, 0.6563], ["Sr", 0.7159, 0.6878, 0.7006], ["O", 0.5401, 0.6303, 0.9035], ["O", 0.5313, 0.736, 0.7134], ["O", 0.9789, 0.5102, 0.9658], ["Sr", 0.3837, 0.1392, 0.9496], ["O", 0.2825, 0.4103, 0.5944], ["Sr", 0.757, 0.4127, 0.601], ["O", 0.8932, 0.3838, 0.7728], ["O", 0.2345, 0.4054, 0.6741], ["O", 0.1756, 0.7644, 0.5505], ["Sr", 0.0622, 0.8149, 0.8441], ["Sr", 0.5188, 0.7654, 0.758], ["O", 0.0561, 0.2666, 0.8655], ["Sr", 0.6988, 0.1404, 0.7874], ["Sr", 0.8645, 0.4759, 0.8864], ["Sr", 0.6924, 0.9853, 0.7036], ["Sr", 0.7867, 0.0995, 0.8636], ["O", 0.8888, 0.7679, 0.6197], ["Sr", 0.4747, 0.9091, 0.623], ["Mg", 0.1135, 0.3965, 0.8951], ["O", 0.4275, 0.374, 0.8477], ["O", 0.6241, 0.1658, 0.6112], ["Sr", 0.1129, 0.2284, 0.5693], ["Sr", 0.6714, 0.9611, 0.9368], ["O", 0.3001, 0.656, 0.6324], ["Sr", 0.2447, 0.2348, 0.7559], ["Sr", 0.7344, 0.7478, 0.5834], ["Sr", 0.3888, 0.4833, 0.6349], ["Sr", 0.4398, 0.3827, 0.8917], ["Sr", 0.2752, 0.5296, 0.7192], ["Sr", 0.4487, 0.033, 0.8841], ["O", 0.8185, 0.6209, 0.8539], ["O", 0.5503, 0.6527, 0.5448], ["Sr", 0.418, 0.5512, 0.9418], ["O", 0.9, 0.9894, 0.9173], ["O", 0.189, 0.8459, 0.9623], ["O", 0.6647, 0.3314, 0.5564], ["O", 0.8646, 0.6786, 0.7348], ["Sr", 0.4628, 0.4955, 0.7966], ["O", 0.7734, 0.0315, 0.82], ["Mg", 0.7344, 0.5958, 0.6368], ["O", 0.671, 0.8936, 0.6052], ["O", 0.682, 0.7963, 0.9644], ["Sr", 0.0594, 0.1765, 0.6918], ["O", 0.9261, 0.6813, 0.9123], ["O", 0.3202, 0.6561, 0.9665], ["O", 0.0225, 0.8911, 0.8041], ["O", 0.3137, 0.1953, 0.5548], ["O", 0.6078, 0.5113, 0.6075], ["O", 0.3689, 0.4987, 0.7576], ["O", 0.9748, 0.9795, 0.5565], ["O", 0.5809, 0.9646, 0.6632], ["Sr", 0.2563, 0.6203, 0.5871], ["Sr", 0.6527, 0.3989, 0.8389], ["Sr", 0.9067, 0.8861, 0.7585], ["Sr", 0.1051, 0.759, 0.7214], ["O", 0.6224, 0.6487, 0.658], ["O", 0.8323, 0.1761, 0.9638], ["O", 0.5212, 0.9855, 0.5541], ["O", 0.2358, 0.5839, 0.8822], ["O", 0.1766, 0.6543, 0.69], ["Sr", 0.9225, 0.8283, 0.9459], ["Mg", 0.3598, 0.8359, 0.9534], ["Mg", 0.4336, 0.7277, 0.8919], ["O", 0.2227, 0.2718, 0.7995], ["Sr", 0.7797, 0.804, 0.8217], ["O", 0.2284, 0.6928, 0.7519], ["O", 0.2596, 0.9, 0.6056], ["O", 0.6901, 0.704, 0.7828], ["O", 0.6782, 0.2527, 0.8702], ["Sr", 0.7747, 0.8869, 0.6448], ["O", 0.5066, 0.008, 0.9653], ["O", 0.309, 0.9686, 0.8473], ["Sr", 0.9596, 0.4984, 0.5553], ["O", 0.4483, 0.0051, 0.7952], ["Sr", 0.4753, 0.4316, 0.571], ["Sr", 0.039, 0.2074, 0.9428], ["Sr", 0.3664, 0.1562, 0.8163], ["O", 0.8614, 0.9312, 0.6884], ["O", 0.1561, 0.9811, 0.7467], ["O", 0.9553, 0.3809, 0.9177], ["O", 0.4119, 0.8316, 0.92]]}, "definitions": "The barrier for holes is the channel's valence edge less the insulator's, and that for electrons is the insulator's conduction edge less the channel's. By our own rule, the glass's valence edge passes over one filled level for every 20 anions, which in oxides usually puts it 0.2 to 0.7 eV under the highest, and with nitrogen can put it further. Its conduction edge passes over up to as many empty levels that are spread over fewer than ten atoms.", "run_times": ["r²SCAN and HSE06 on the channel's crystal (4 atoms): 11 s on 16 vCPUs (Intel Xeon).", "melt, quench and vibrations of the glass with PET-MAD, 6 runs (102 atoms): 894 to 1,882 s each on 4 vCPUs (AMD EPYC, Intel Xeon).", "r²SCAN relaxation of the glass in the DFT code, 6 runs (102 atoms): 158 to 782 s each on 16 vCPUs (Intel Xeon).", "levels of the glass in the DFT code, once with HSE06 and twice with dielectric-dependent PBE0, 6 runs (102 atoms): 407 to 656 s each on 16 vCPUs (Intel Xeon).", "melt and quench of the insulator on the channel with PET-MAD, 10 runs (285 atoms): 1,253 to 2,667 s each on 16 vCPUs (AMD EPYC).", "r²SCAN relaxation of the stack in the DFT code, 10 runs (375 atoms): 675 to 1,711 s each on 16 vCPUs (Intel Xeon)."]}